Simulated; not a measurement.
{"formula": "Ru2SeS3", "space_group": "P2_1", "property": "Mössbauer parameters", "of": {"nucleus": "99Ru"}, "method": {"name": "r²SCAN", "program": "dft", "known_error": "In our tests its isomer shifts missed 11 measured ones by 0.06 mm/s on average, of a range of 1.9."}, "notes": ["The parameters are for atoms at rest. Velocities are for the γ ray of 89.4 keV. The coupling is eQVzz, for the excited level's tabulated quadrupole moment Q of +231 mb (Stone, IAEA, INDC(NDS)-0833, 2021). A site's number counts its element's sites in the structure's order.", "The isomer shift is against Ru metal, from the density at the nucleus by a straight line that is fitted to the measured shifts of 11 sites. Four of those are complex ions, which we calculated in salts of our own choice. We haven't compared this nucleus's calculated couplings with measured ones."], "values": {"sites": {"Ru1": {"isomer_shift_mm_per_s": -0.48, "quadrupole_coupling_mm_per_s": -0.41, "Vzz_1e21_V_per_m2": -5.3, "asymmetry": 0.56, "Vzz_axis": "at 55° to its shortest bond (to S)"}, "Ru2": {"isomer_shift_mm_per_s": -0.51, "quadrupole_coupling_mm_per_s": -0.44, "Vzz_1e21_V_per_m2": -5.66, "asymmetry": 0.32, "Vzz_axis": "at 41° to its shortest bond (to S)"}}, "mean_isomer_shift_mm_per_s": -0.49}, "structure": {"cell": {"a": 5.72, "b": 5.721, "c": 5.724, "beta": 90.69}, "sites": [["Ru", "2a", -0.0001, 0, 0.2594], ["Ru", "2a", 0.4925, 0.5082, 0.2515], ["Se", "2a", 0.1172, 0.8889, 0.8667], ["S", "2a", 0.1155, 0.6205, 0.3681], ["S", "2a", 0.3869, 0.1188, 0.3642], ["S", "2a", 0.3878, 0.3928, 0.8591]], "relaxed_in": "r²SCAN", "starting_structure": "a calculated one from the Materials Project"}, "ground_state": {"method": "r²SCAN", "program": "dft", "energy_above_hull_meV_per_atom": 25, "magnetic_order": "none"}, "notes_on_the_results": {"notes": ["By Löwdin's projections, Ru1's d orbitals hold 7.37 electrons, and dxy + dx²−y² − (dxz + dyz)/2 − dz² is −0.19, with z along the axis of Vzz; Ru2's d orbitals hold 7.34 electrons, and dxy + dx²−y² − (dxz + dyz)/2 − dz² is −0.20, with z along the axis of Vzz. These counts move charge from anions to cations, so they compare only between sites with like neighbours, and to about 0.03 electron. A positive imbalance makes Vzz more positive, but uneven p orbitals, which aren't counted, often outweigh it.", "The remaining notes are on the crystal's structure and ground state.", "At its size, the gap in r²SCAN is typically 20 to 40% too narrow, by our tests, and can be under half the real one."]}, "run_times": {"this_property": ["r²SCAN single point with electric field gradients (12 atoms, 200 k-points): 60 s on 4 vCPUs (Intel Xeon).", "r²SCAN single point (12 atoms, 200 k-points): 40 s on 4 vCPUs (AMD EPYC).", "Together these used 6.7 vCPU-minutes."]}}